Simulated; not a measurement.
{"formula": "Na2PbNpO6", "space_group": "P2_1/c", "property": "altermagnetism and spin splitting", "method": {"name": "r²SCAN", "program": "dft", "known_error": "Its classing of a given order agreed with a second analysis for all 137 antiferromagnets in our tests, and r²SCAN overstated the largest splitting by 40% in the one metal that we set against photoemission (Yang et al., arXiv:2405.12575)."}, "notes": ["These values belong to the calculated collinear order, which may well not be the real one, and another order would have others.", "The remaining notes are on the crystal's structure and ground state.", "A partly filled 5f shell has several states in r²SCAN, and a calculation can end in one that is up to 0.1 eV per atom above the lowest, with another gap and another ranking of the magnetic orders.", "The moments on neptunium are the spins alone, without the orbital moment, which opposes the spin and is usually as large or larger. The real moments on neptunium, and their order, may be quite different, or they may vanish.", "r²SCAN puts the filled 5f levels of neptunium too high and the empty ones too low, so the real gap may be much wider than r²SCAN's, as it was by 1.5 to 2 eV in our tests of three dioxides.", "With spin–orbit coupling a gap in r²SCAN is usually too narrow, so it needn't be nearer the real one than the gap without.", "r²SCAN can choose the wrong magnetic order, or give one to a crystal that really has none."], "structure": {"cell": {"a": 5.667, "b": 5.808, "c": 9.89, "beta": 124.86}, "sites": [["Na", "4e", 0.2394, 0.0425, 0.7488], ["Pb", "2a", 0, 0, 0], ["Np", "2d", 0.5, 0, 0.5], ["O", "4e", 0.1546, 0.1947, 0.4498], ["O", "4e", 0.2565, 0.7094, 0.4459], ["O", "4e", 0.3566, 0.0352, 0.2564]], "relaxed_in": "r²SCAN", "starting_structure": "a calculated one from the Alexandria database"}, "values": {"is_altermagnet": true, "largest_spin_moment_within_a_sphere_μB": 1.01, "wave_type": "d", "mean_splitting_in_the_top_1_eV_of_filled_states_eV": 0.014, "mean_splitting_in_the_bottom_1_eV_of_empty_states_eV": 0.009, "largest_splitting_in_those_filled_states_eV": 0.1, "is_clearly_below_other_sorts_of_order": false, "best_other_order_less_best_altermagnet_meV_per_magnetic_atom": -0.1}, "ground_state": {"method": "r²SCAN", "program": "dft", "energy_above_hull_meV_per_atom": 26, "magnetic_order": "antiferromagnetic"}, "notes_on_the_results": {"notes": ["In the calculated order, spins are parallel out to 5.67 Å, and opposed in all of the Np–Np pairs at 5.74 Å and in none at 5.81 Å. The real crystal's pattern can be another.", "It is an altermagnet, of d-wave type. No translation or inversion takes one spin's atoms to the other's, but a twofold screw rotation does. So the two spins' bands are split, with a sign that changes across two surfaces through Γ. Of the orders that were searched, the best that isn't an altermagnet lies within 0.5 meV per Np of it, which is too close to rank. That compares the best order of each sort on the structure and k-points of the search's rougher runs, and so leaves out what each gains by relaxing. The two oppose about the same shares of the near pairs of spins, so a list of orders by those shares may show them as one. An order that alternates from cell to cell is no altermagnet. For each of the 7 distinct ways to double the cell, the one that is most like this order was also run, with no atom moved from this order's own relaxed structure. The lowest of those, which alternates across the (1 1 −1) planes, lies within 0.5 meV per Np of it, which is too close to rank. The energy that is given for the best other order counts the lowest of the doubled cells too.", "The splittings leave out spin–orbit coupling, and are between each band and the same band of the other spin at its k-point. A mean splitting is over a mesh of 251 k-points that is skewed to keep off the planes where symmetry allows no splitting. The largest splitting found in the top 1 eV of the filled states is 0.10 eV, between −0.73 and −0.63 eV from the valence top, at a point near k = (0.19, 0.37, −0.16). Bands are paired in order of energy, which understates a splitting where they cross. Here k is in the reciprocal axes of the conventional cell."]}, "run_times": {"this_property": ["r²SCAN single point with band energies (20 atoms, 150 k-points, bands at 125 k-points, spin-polarised): 2.6 min on 16 vCPUs (Intel Xeon).", "r²SCAN single point, 8 runs (spin-polarised): from 57 s to 2.0 min (both of those: 40 atoms, 48 k-points) on 16 vCPUs, summing to 12 min.", "Together these used 3.8 vCPU-hours."]}}